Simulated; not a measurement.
{"formula": "Co5Ru", "space_group": "Amm2", "property": "Bader charges", "method": {"name": "r²SCAN, with Bader's analysis of the density", "program": "our DFT code", "known_error": "In our tests on over 100 crystals, our DFT code's and VASP's mean charges of an element differed by 0.01 e in the median, and by about 0.3 e at most, in perchlorates, where our DFT code's match a calculation with all the electrons."}, "notes": ["Sites are numbered by element in the order of the structure's list, and are given only where an element's atoms differ by 0.05 e or more.", "A Bader charge is not an oxidation state: in a salt it's usually smaller, and in an alloy it also counts how the atoms share the space.", "Our own script averages the atoms' charges, and gives any maximum of the density on a bond between two like atoms of a non-metal or metalloid to those atoms.", "Electrons between the atoms, as in an electride, count as an atom's unless the density has a maximum there.", "The remaining notes are on the crystal's structure and ground state.", "r²SCAN puts the magnetic metals Cr, Fe and Co too low in energy beside many of their compounds, so one that has been made can seem unstable, most of all where that element is among its competing phases.", "r²SCAN can give a metal moments that are too large, or that the real one lacks, and can choose the wrong order."], "structure": {"cell": {"a": 4.102, "b": 2.52, "c": 13.073}, "sites": [["Co", "2a", 0, 0, 0], ["Co", "2a", 0, 0, 0.3261], ["Co", "2a", 0, 0, 0.6616], ["Co", "2b", 0.5, 0, 0.1156], ["Co", "2b", 0.5, 0, 0.7723], ["Ru", "2b", 0.5, 0, 0.4436]], "relaxed_in": "r²SCAN", "starting_structure": "a calculated one from the Alexandria database"}, "values": {"mean_charges_e": {"Co": 0.05, "Ru": -0.27}, "charges_of_unlike_sites_e": {"Co1": 0.07, "Co2": 0.1, "Co3": 0.03, "Co4": 0.05, "Co5": 0.02}, "mean_basin_volumes_Å3": {"Co": 10.7, "Ru": 14.2}}, "ground_state": {"method": "r²SCAN", "program": "our DFT code", "energy_above_hull_meV_per_atom": 125, "magnetic_order": "ferromagnetic"}, "run_times": {"this_property": ["Our DFT code, r²SCAN single point with Bader charges (6 atoms, 1,280 k-points, spin-polarised): 4.4 min on 4 vCPUs (Intel Xeon)."]}}